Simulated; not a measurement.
{"material": "amorphous As₂₄Ga₁₄Sb₁₄Se₄₈", "nominal_atomic_percent": {"As": 24.0, "Ga": 14.0, "Sb": 14.0, "Se": 48.0}, "how_its_cells_were_made": "A learned potential (a NEP) cooled 6 melts of about 100 atoms (starting temperature 1200 K) at 0.7 K/ps, under 0.3 GPa, and another, PET-MAD, annealed them. VASP, in r²SCAN+rVV10 without spin, then relaxed each glass's atoms and volume at 0 K. The melts were cooled under a load, which was chosen to bring six trial glasses near their measured densities. So fast a quench leaves more disorder than a real glass has, and the composition may really crystallise or unmix.", "cell": "Number 3 of 6. One cell's values scatter about the glass's.", "atoms_in_the_cell": {"As": 24, "Ga": 14, "Sb": 14, "Se": 48}, "structure": {"method": "A learned potential's quench, last relaxed in r²SCAN+rVV10 by our DFT code.", "cubic_cell_side_angstrom": 14.19, "positions_angstrom": {"As": [[7.18, 12.13, 6.22], [11.04, 9.09, 10.89], [11.27, 10.55, 8.87], [2.47, 2.83, 12.49], [4.11, 6.27, 12.28], [12.1, 13.7, 4.31], [12.21, 1.95, 4.66], [13.69, 0.69, 7.66], [0.19, 1.8, 12.63], [12.74, 10.41, 12.07], [8.97, 10.37, 11.51], [12.83, 8.97, 7.68], [0.27, 1.33, 5.47], [2.03, 5.07, 9.2], [4.83, 4.96, 0.21], [12.13, 13.18, 6.74], [0.19, 4.78, 7.43], [1.45, 3.47, 5.86], [4.04, 8.02, 2.77], [2.36, 3.71, 2.92], [1.85, 5.19, 11.84], [2.14, 7.49, 8.66], [3.38, 3.05, 0.68], [9.38, 5.36, 6.37]], "Ga": [[11.08, 7.11, 0.26], [2.42, 9.84, 6.4], [13.42, 4.9, 2.71], [6.73, 13.64, 9.6], [12.45, 9.45, 1.67], [3.88, 9.89, 10.14], [2.0, 13.08, 13.95], [9.64, 6.03, 8.72], [4.71, 1.04, 1.42], [8.95, 2.52, 9.03], [7.95, 2.94, 1.07], [12.16, 7.76, 4.24], [4.42, 12.6, 4.11], [10.89, 3.49, 1.35]], "Sb": [[5.91, 6.19, 2.4], [8.54, 0.23, 5.64], [10.46, 4.37, 11.88], [1.16, 12.02, 9.09], [0.42, 12.06, 2.54], [7.06, 8.48, 11.77], [12.43, 3.06, 8.69], [5.3, 1.78, 5.22], [11.22, 12.26, 13.31], [5.53, 9.53, 4.42], [5.28, 0.87, 12.06], [4.52, 9.51, 0.55], [3.18, 2.04, 7.35], [6.65, 7.65, 7.04]], "Se": [[4.34, 7.56, 9.63], [1.42, 5.79, 2.42], [2.56, 7.44, 6.29], [7.01, 1.44, 8.22], [12.69, 12.22, 9.89], [9.33, 6.51, 13.02], [11.84, 5.65, 9.67], [6.78, 8.22, 0.25], [12.46, 5.12, 0.44], [2.81, 7.91, 13.4], [10.12, 3.14, 6.93], [12.41, 5.44, 4.8], [4.13, 4.15, 8.51], [7.48, 11.65, 8.51], [11.14, 9.02, 6.01], [14.09, 8.81, 3.27], [0.18, 10.74, 6.87], [7.66, 14.14, 11.76], [7.01, 5.06, 6.87], [4.44, 4.38, 3.94], [12.93, 2.47, 2.41], [10.48, 8.16, 2.39], [0.32, 2.68, 10.39], [6.94, 1.07, 2.15], [9.13, 4.23, 2.72], [1.01, 0.18, 1.49], [6.7, 3.92, 13.44], [3.8, 11.0, 7.97], [3.51, 0.63, 3.56], [12.97, 8.5, 13.73], [9.87, 13.07, 3.83], [5.52, 10.61, 11.7], [8.55, 8.18, 8.77], [6.19, 11.56, 2.88], [4.34, 13.75, 10.07], [8.33, 4.53, 10.28], [7.74, 8.1, 4.67], [12.01, 11.81, 1.57], [1.48, 10.85, 0.49], [2.69, 10.93, 4.22], [9.27, 10.67, 13.85], [10.07, 13.95, 7.64], [5.1, 13.4, 6.29], [0.95, 13.8, 11.93], [9.83, 2.18, 13.84], [1.61, 10.22, 10.86], [10.82, 1.76, 10.37], [4.45, 13.37, 14.05]]}}, "density": {"method": "The volume that VASP's r²SCAN+rVV10 gave after the learned potential's quench.", "known_error": "It was about 4% under the measured density in 32 chalcogenide glasses and films.", "g_per_cm3": 4.81}, "thermal_conductivity": {"method": "Calculated by the harmonic theory of Allen and Feldman, in r²SCAN+rVV10 without spin, by our plane-wave PAW DFT code. That relaxed the cell's atoms again at its volume, to 0.003 eV/Å, and found its force constants by perturbation theory, at 420 eV and Γ. They were interpolated to 4×4×4 wavevectors. The long-ranged forces of the Born charges are left out in this cell, where the filled and empty levels at that k-point, which may be a defect's, lie within 0.5 eV, and the levels there are smeared by 0.05 eV. A mode's diffusivity sums its couplings to the others by the heat flux, and we gave that sum's delta function a Gaussian's standard deviation of 0.41 meV, which is four spacings of the lower half of the modes. The modes have Bose–Einstein statistics, and the structure is frozen at every temperature. Anharmonicity, the long free paths of sound waves, any electrons' heat and a film's interfaces are left out.", "known_error": "It usually reads low, and it failed its check on changes. For about 35 chalcogenide glasses and films at room temperature, it gave a median of about 0.75 of the measured value, and 0.6 to 1.15 for eight in ten. Most bulk selenides read about 0.7, as did Ge₂Sb₂Te₅, the best-measured film, while one laboratory's films and two Te-rich glasses mostly read high. It followed the changes among bulk Ge–Ga–Se glasses, but among like tellurides it did worse than assuming none. Other temperatures are unchecked, and many such glasses soften or crystallise below 600 K.", "at_300_k_w_per_m_k": 0.163, "along_x_y_and_z_at_300_k_w_per_m_k": [0.166, 0.147, 0.176], "by_temperature_w_per_m_k": {"100 K": 0.146, "150 K": 0.156, "200 K": 0.16, "250 K": 0.162, "300 K": 0.163, "400 K": 0.164, "500 K": 0.165, "600 K": 0.165}}, "run_times": ["r²SCAN+rVV10 relaxation, perturbation theory and Allen–Feldman sums in our DFT code (100 atoms): 3,526 s on 16 vCPUs (AMD EPYC)."]}